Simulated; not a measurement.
{"formula": "MgCd4O5", "space_group": "I-4", "property": "elastic stiffness", "method": {"name": "r²SCAN, from the stresses under strains of about 1% with the atoms relaxed, at 0 K", "program": "dft", "known_error": "In our tests of r²SCAN on semiconductors and insulators without moments, the bulk modulus was typically 6% from the measured one (167 crystals), and the shear modulus 4%, mostly too high (57)."}, "notes": ["The constants are the independent ones, in Voigt's notation, with x along a and y in the plane of a and b.", "The first three moduli are a polycrystal's, as Hill's means of Reuss's and Voigt's bounds, and they give the sound speeds and the Debye temperature. The hydrostatic bulk modulus is a single crystal's, in the limit of zero pressure. The minimum conductivity is Cahill's estimate of what vibrations alone would carry in the same solid fully disordered, at high temperature, and isn't the crystal's.", "An elastically stable crystal can still have unstable vibrations.", "The remaining notes are on the crystal's structure and ground state.", "Another structure of this formula, one from Alexandria in space group I4/m, lies 56 meV per atom below the crystal.", "The gap of an oxide of Zn, Cd, In or tetravalent Sn in r²SCAN is often half the real one."], "caution": "Some of these results are doubtful; see the notes after them.", "structure": {"cell": {"a": 7.83, "c": 4.981}, "sites": [["Mg", "2a", 0, 0, 0], ["Cd", "8g", 0.1029, 0.2948, 0.5019], ["O", "2c", 0, 0.5, 0.25], ["O", "8g", 0.0898, 0.8146, 0.7725]], "relaxed_in": "r²SCAN", "starting_structure": "a calculated one, made by putting other elements into a structure from the Materials Project or the Crystallography Open Database and relaxing it with the learned potential PET-OMat"}, "values": {"bulk_modulus_GPa": 111, "shear_modulus_GPa": 21.4, "young_modulus_GPa": 60.4, "poisson_ratio": 0.41, "elastically_stable": true, "elastic_constants_GPa": {"C11": 132, "C12": 94.2, "C13": 105, "C33": 125, "C44": 36.7, "C66": 27.4, "C16": 13.5}, "density_g_per_cm3": 6.02, "hydrostatic_bulk_modulus_GPa": 111, "bulk_modulus_bounds_GPa": [111, 111], "shear_modulus_bounds_GPa": [16.9, 25.9], "universal_anisotropy_index": 2.6, "bulk_over_shear_modulus": 5.17, "young_moduli_along_x_y_z_GPa": [33.4, 33.4, 28.4], "linear_compressibilities_along_x_y_z_per_TPa": [3.18, 3.18, 2.67], "longitudinal_sound_speed_km_per_s": 4.81, "transverse_sound_speed_km_per_s": 1.89, "mean_sound_speed_km_per_s": 2.14, "debye_temperature_K": 256, "minimum_lattice_thermal_conductivity_W_per_m_K": 0.78}, "ground_state": {"method": "r²SCAN", "program": "dft", "energy_above_hull_meV_per_atom": 102, "magnetic_order": "none"}, "notes_on_the_results": {"notes": ["The crystal is so anisotropic that its polycrystal's shear modulus, and what follows from that, is only a rough guide."]}, "run_times": {"this_property": ["r²SCAN relaxation in a fixed cell for the elastic constants, 5 runs (10 atoms, 320 k-points): from 9 s (1 step) to 44 s (4 steps) on 16 vCPUs (AMD EPYC), summing to 2.2 min."]}}